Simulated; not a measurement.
{"material": "amorphous Sr₀.₇Si₀.₃O₀.₇₉N₀.₃₄ on GaN", "family": "amorphous insulators on GaN and silicon carbide", "design": {"channel": "GaN", "host": "Sr", "guest": "Si", "share": 0.3, "nitrogen": 0.3}, "what": "one periodic stack of amorphous Sr₀.₇Si₀.₃O₀.₇₉N₀.₃₄ and GaN(0001), with two interfaces", "formula": "Ga120Sr37H18N140O48Si16", "method": "Quenched from the melt with the learned potential PET-MAD, and partly relaxed in r²SCAN with the channel's inner planes held. The barriers use this stack's line-up, HSE06 edges for the channel, and dielectric-dependent PBE0 edges for the vibrating glass. The channel is two mirrored halves, whose backs are capped with hydrogen and face each other across a gap.", "check_against_measurements": {"summary": "Barriers for holes were compared with 18 photoemission values from three groups, mostly of simple oxides on GaN. A change of insulator within one group's values was 0.63 eV off, against 1.03 eV for predicting no change, but among the metal oxides alone it was hardly better than predicting no change. Barriers for electrons failed the same check (1.6 eV off, no better than no change), and oxynitrides, the interface's own dipole and the other properties are unchecked.", "properties": {"barrier for holes": {"bar": "missed, with an error in a change of 0.63 eV, where 0.5 was allowed and predicting no change gives 1.03", "least_change_taken_as_resolved": "0.65 eV"}}, "failed": {"barrier for electrons": "an error in a change of 1.63 eV, against a bar of 0.50 and 1.60 for predicting no change"}}, "known_limit": "Against 12 measured cases on GaN and SiC, ten of this method's conduction edges were within about 0.8 eV, as often high as low. MgO's was about 3 eV too low, and that of an oxide of Al and Ti 1.5 eV too high. So a change in the barrier for electrons between insulators was no better than predicting none.", "caveats": ["By our own rule, a cell is partly crystallised if its cations' strongest Bragg peak is over half a perfect crystal's. Glassy ones have 0.15 to 0.4 of it, and some lie between.", "The hybrid's gaps of these glasses can miss those of real films by about 2 eV either way. Silica's is 9.9 eV against a measured 8.9 (Afanas'ev and Stesmans, 2000), and MgO's barriers on GaN are 2.3 eV for holes and 0.1 for electrons, against a measured 1.2 and 2.8 (Supardan and colleagues, 2019)."], "quench_ps": 13.8, "partly_crystallised": false, "strongest_bragg_peak_of_the_cations": 0.177, "barriers_ev": {"electrons": 0.736, "holes": 0.064}, "r2scan_gap_at_one_k_point_ev": 1.374, "largest_force_left_ev_angstrom": 0.296, "structure_from_learned_potential": {"lattice_angstrom": [[9.567, 5.524, 0.0], [-9.567, 5.524, 0.0], [0.0, 0.0, 50.806]], "sites_fractional": [["Ga", 0.0101, 0.497, 0.5548], ["Ga", 0.1609, 0.8292, 0.5559], ["Ga", 0.9957, 0.9986, 0.5524], ["Ga", 0.1879, 0.3299, 0.5512], ["Ga", 0.3376, 0.6726, 0.5447], ["Ga", 0.3322, 0.1843, 0.5515], ["Ga", 0.5006, 0.48, 0.5538], ["Ga", 0.6607, 0.8178, 0.5539], ["Ga", 0.5004, 0.0191, 0.5552], ["Ga", 0.6725, 0.3514, 0.5499], ["Ga", 0.8105, 0.6335, 0.5513], ["Ga", 0.8361, 0.1593, 0.5552], ["N", 0.1683, 0.6694, 0.5398], ["N", 0.3257, 0.0034, 0.5423], ["N", 0.1579, 0.1555, 0.5373], ["N", 0.341, 0.5076, 0.5388], ["N", 0.5039, 0.8455, 0.5419], ["N", 0.5008, 0.3258, 0.536], ["N", 0.6582, 0.6567, 0.5384], ["N", 0.8255, 0.9896, 0.5403], ["N", 0.6739, 0.1756, 0.5416], ["N", 0.8518, 0.4973, 0.537], ["N", 0.988, 0.8222, 0.5428], ["N", 0.0107, 0.3288, 0.5421], ["Ga", 0.1637, 0.6666, 0.5009], ["Ga", 0.332, 0.0006, 0.5026], ["Ga", 0.1654, 0.1648, 0.5], ["Ga", 0.3347, 0.4994, 0.5003], ["Ga", 0.5037, 0.8378, 0.5013], ["Ga", 0.5001, 0.3328, 0.4993], ["Ga", 0.6654, 0.6656, 0.501], ["Ga", 0.8326, 0.999, 0.5018], ["Ga", 0.6684, 0.1685, 0.5023], ["Ga", 0.8358, 0.4998, 0.5], ["Ga", 0.998, 0.8316, 0.5026], ["Ga", 0.0009, 0.3328, 0.5026], ["N", 0.0, 0.5, 0.4885], ["N", 0.1667, 0.8333, 0.4885], ["N", 0.0, 0.0, 0.4885], ["N", 0.1667, 0.3333, 0.4885], ["N", 0.3333, 0.6667, 0.4885], ["N", 0.3333, 0.1667, 0.4885], ["N", 0.5, 0.5, 0.4885], ["N", 0.6667, 0.8333, 0.4885], ["N", 0.5, 0.0, 0.4885], ["N", 0.6667, 0.3333, 0.4885], ["N", 0.8333, 0.6667, 0.4885], ["N", 0.8333, 0.1667, 0.4885], ["Ga", 0.0, 0.5, 0.45], ["Ga", 0.1667, 0.8333, 0.45], ["Ga", 0.0, 0.0, 0.45], ["Ga", 0.1667, 0.3333, 0.45], ["Ga", 0.3333, 0.6667, 0.45], ["Ga", 0.3333, 0.1667, 0.45], ["Ga", 0.5, 0.5, 0.45], ["Ga", 0.6667, 0.8333, 0.45], ["Ga", 0.5, 0.0, 0.45], ["Ga", 0.6667, 0.3333, 0.45], ["Ga", 0.8333, 0.6667, 0.45], ["Ga", 0.8333, 0.1667, 0.45], ["N", 0.1667, 0.6667, 0.4374], ["N", 0.3333, 1.0, 0.4374], ["N", 0.1667, 0.1667, 0.4374], ["N", 0.3333, 0.5, 0.4374], ["N", 0.5, 0.8333, 0.4374], ["N", 0.5, 0.3333, 0.4374], ["N", 0.6667, 0.6667, 0.4374], ["N", 0.8333, 1.0, 0.4374], ["N", 0.6667, 0.1667, 0.4374], ["N", 0.8333, 0.5, 0.4374], ["N", 0.0, 0.8333, 0.4374], ["N", 1.0, 0.3333, 0.4374], ["Ga", 0.1667, 0.6667, 0.3989], ["Ga", 0.3333, 1.0, 0.3989], ["Ga", 0.1667, 0.1667, 0.3989], ["Ga", 0.3333, 0.5, 0.3989], ["Ga", 0.5, 0.8333, 0.3989], ["Ga", 0.5, 0.3333, 0.3989], ["Ga", 0.6667, 0.6667, 0.3989], ["Ga", 0.8333, 1.0, 0.3989], ["Ga", 0.6667, 0.1667, 0.3989], ["Ga", 0.8333, 0.5, 0.3989], ["Ga", 0.0, 0.8333, 0.3989], ["Ga", 1.0, 0.3333, 0.3989], ["N", 0.0, 0.5, 0.3863], ["N", 0.1667, 0.8333, 0.3863], ["N", 0.0, 0.0, 0.3863], ["N", 0.1667, 0.3333, 0.3863], ["N", 0.3333, 0.6667, 0.3863], ["N", 0.3333, 0.1667, 0.3863], ["N", 0.5, 0.5, 0.3863], ["N", 0.6667, 0.8333, 0.3863], ["N", 0.5, 0.0, 0.3863], ["N", 0.6667, 0.3333, 0.3863], ["N", 0.8333, 0.6667, 0.3863], ["N", 0.8333, 0.1667, 0.3863], ["Ga", 0.0, 0.5, 0.3478], ["Ga", 0.1667, 0.8333, 0.3478], ["Ga", 0.0, 0.0, 0.3478], ["Ga", 0.1667, 0.3333, 0.3478], ["Ga", 0.3333, 0.6667, 0.3478], ["Ga", 0.3333, 0.1667, 0.3478], ["Ga", 0.5, 0.5, 0.3478], ["Ga", 0.6667, 0.8333, 0.3478], ["Ga", 0.5, 0.0, 0.3478], ["Ga", 0.6667, 0.3333, 0.3478], ["Ga", 0.8333, 0.6667, 0.3478], ["Ga", 0.8333, 0.1667, 0.3478], ["N", 0.1667, 0.6667, 0.3352], ["N", 0.3333, 1.0, 0.3352], ["N", 0.1667, 0.1667, 0.3352], ["N", 0.3333, 0.5, 0.3352], ["N", 0.5, 0.8333, 0.3352], ["N", 0.5, 0.3333, 0.3352], ["N", 0.6667, 0.6667, 0.3352], ["N", 0.8333, 1.0, 0.3352], ["N", 0.6667, 0.1667, 0.3352], ["N", 0.8333, 0.5, 0.3352], ["N", 0.0, 0.8333, 0.3352], ["N", 1.0, 0.3333, 0.3352], ["H", 0.3333, 1.0, 0.3151], ["H", 0.1667, 0.1667, 0.3151], ["H", 0.3333, 0.5, 0.3151], ["H", 0.5, 0.8333, 0.3151], ["H", 0.6667, 0.6667, 0.3151], ["H", 0.6667, 0.1667, 0.3151], ["H", 0.8333, 0.5, 0.3151], ["H", 0.0, 0.8333, 0.3151], ["H", 1.0, 0.3333, 0.3151], ["Ga", 0.9903, 0.4951, 0.9979], ["Ga", 0.1692, 0.8412, 0.9971], ["Ga", 0.998, 0.0031, 0.9998], ["Ga", 0.1841, 0.3316, 0.9993], ["Ga", 0.3327, 0.673, 0.9963], ["Ga", 0.3534, 0.1655, 0.9995], ["Ga", 0.5112, 0.5052, 0.9984], ["Ga", 0.6667, 0.8348, 0.0005], ["Ga", 0.503, 0.0196, 0.0017], ["Ga", 0.6453, 0.3127, 0.0026], ["Ga", 0.8292, 0.6638, 0.007], ["Ga", 0.824, 0.1566, 0.9992], ["N", 0.1599, 0.6657, 0.01], ["N", 0.3282, 0.9936, 0.0146], ["N", 0.1748, 0.1602, 0.0116], ["N", 0.3423, 0.5092, 0.0108], ["N", 0.4998, 0.8413, 0.0105], ["N", 0.4966, 0.3403, 0.0147], ["N", 0.6663, 0.6701, 0.0145], ["N", 0.8334, 0.9986, 0.0139], ["N", 0.6744, 0.1685, 0.016], ["N", 0.8222, 0.4908, 0.0121], ["N", 0.998, 0.8331, 0.0114], ["N", 0.0038, 0.3299, 0.0094], ["Ga", 0.1664, 0.6671, 0.0494], ["Ga", 0.3323, 0.9992, 0.0519], ["Ga", 0.1685, 0.166, 0.0505], ["Ga", 0.335, 0.502, 0.0499], ["Ga", 0.4992, 0.8341, 0.0501], ["Ga", 0.4987, 0.3345, 0.052], ["Ga", 0.6645, 0.6667, 0.0524], ["Ga", 0.8333, 0.0001, 0.0515], ["Ga", 0.6681, 0.1662, 0.0529], ["Ga", 0.8324, 0.4969, 0.0516], ["Ga", 0.0025, 0.8357, 0.0512], ["Ga", 0.0005, 0.3323, 0.0495], ["N", 0.0, 0.5, 0.0637], ["N", 0.1667, 0.8333, 0.0637], ["N", 0.0, 0.0, 0.0637], ["N", 0.1667, 0.3333, 0.0637], ["N", 0.3333, 0.6667, 0.0637], ["N", 0.3333, 0.1667, 0.0637], ["N", 0.5, 0.5, 0.0637], ["N", 0.6667, 0.8333, 0.0637], ["N", 0.5, 0.0, 0.0637], ["N", 0.6667, 0.3333, 0.0637], ["N", 0.8333, 0.6667, 0.0637], ["N", 0.8333, 0.1667, 0.0637], ["Ga", 0.0, 0.5, 0.1022], ["Ga", 0.1667, 0.8333, 0.1022], ["Ga", 0.0, 0.0, 0.1022], ["Ga", 0.1667, 0.3333, 0.1022], ["Ga", 0.3333, 0.6667, 0.1022], ["Ga", 0.3333, 0.1667, 0.1022], ["Ga", 0.5, 0.5, 0.1022], ["Ga", 0.6667, 0.8333, 0.1022], ["Ga", 0.5, 0.0, 0.1022], ["Ga", 0.6667, 0.3333, 0.1022], ["Ga", 0.8333, 0.6667, 0.1022], ["Ga", 0.8333, 0.1667, 0.1022], ["N", 0.1667, 0.6667, 0.1148], ["N", 0.3333, 1.0, 0.1148], ["N", 0.1667, 0.1667, 0.1148], ["N", 0.3333, 0.5, 0.1148], ["N", 0.5, 0.8333, 0.1148], ["N", 0.5, 0.3333, 0.1148], ["N", 0.6667, 0.6667, 0.1148], ["N", 0.8333, 1.0, 0.1148], ["N", 0.6667, 0.1667, 0.1148], ["N", 0.8333, 0.5, 0.1148], ["N", 0.0, 0.8333, 0.1148], ["N", 1.0, 0.3333, 0.1148], ["Ga", 0.1667, 0.6667, 0.1534], ["Ga", 0.3333, 1.0, 0.1534], ["Ga", 0.1667, 0.1667, 0.1534], ["Ga", 0.3333, 0.5, 0.1534], ["Ga", 0.5, 0.8333, 0.1534], ["Ga", 0.5, 0.3333, 0.1534], ["Ga", 0.6667, 0.6667, 0.1534], ["Ga", 0.8333, 1.0, 0.1534], ["Ga", 0.6667, 0.1667, 0.1534], ["Ga", 0.8333, 0.5, 0.1534], ["Ga", 0.0, 0.8333, 0.1534], ["Ga", 1.0, 0.3333, 0.1534], ["N", 0.0, 0.5, 0.166], ["N", 0.1667, 0.8333, 0.166], ["N", 0.0, 0.0, 0.166], ["N", 0.1667, 0.3333, 0.166], ["N", 0.3333, 0.6667, 0.166], ["N", 0.3333, 0.1667, 0.166], ["N", 0.5, 0.5, 0.166], ["N", 0.6667, 0.8333, 0.166], ["N", 0.5, 0.0, 0.166], ["N", 0.6667, 0.3333, 0.166], ["N", 0.8333, 0.6667, 0.166], ["N", 0.8333, 0.1667, 0.166], ["Ga", 0.0, 0.5, 0.2045], ["Ga", 0.1667, 0.8333, 0.2045], ["Ga", 0.0, 0.0, 0.2045], ["Ga", 0.1667, 0.3333, 0.2045], ["Ga", 0.3333, 0.6667, 0.2045], ["Ga", 0.3333, 0.1667, 0.2045], ["Ga", 0.5, 0.5, 0.2045], ["Ga", 0.6667, 0.8333, 0.2045], ["Ga", 0.5, 0.0, 0.2045], ["Ga", 0.6667, 0.3333, 0.2045], ["Ga", 0.8333, 0.6667, 0.2045], ["Ga", 0.8333, 0.1667, 0.2045], ["N", 0.1667, 0.6667, 0.2171], ["N", 0.3333, 1.0, 0.2171], ["N", 0.1667, 0.1667, 0.2171], ["N", 0.3333, 0.5, 0.2171], ["N", 0.5, 0.8333, 0.2171], ["N", 0.5, 0.3333, 0.2171], ["N", 0.6667, 0.6667, 0.2171], ["N", 0.8333, 1.0, 0.2171], ["N", 0.6667, 0.1667, 0.2171], ["N", 0.8333, 0.5, 0.2171], ["N", 0.0, 0.8333, 0.2171], ["N", 1.0, 0.3333, 0.2171], ["H", 0.3333, 1.0, 0.2372], ["H", 0.1667, 0.1667, 0.2372], ["H", 0.3333, 0.5, 0.2372], ["H", 0.5, 0.8333, 0.2372], ["H", 0.6667, 0.6667, 0.2372], ["H", 0.6667, 0.1667, 0.2372], ["H", 0.8333, 0.5, 0.2372], ["H", 0.0, 0.8333, 0.2372], ["H", 1.0, 0.3333, 0.2372], ["Sr", 0.8576, 0.4958, 0.7177], ["Sr", 0.4928, 0.0185, 0.8616], ["Si", 0.8355, 0.856, 0.9041], ["O", 0.0367, 0.835, 0.8521], ["O", 0.5936, 0.4794, 0.8565], ["Si", 0.8692, 0.6107, 0.6587], ["Sr", 0.6294, 0.9384, 0.805], ["O", 0.547, 0.5966, 0.7609], ["Si", 0.5842, 0.3996, 0.8276], ["N", 0.8173, 0.9871, 0.9178], ["O", 0.4532, 0.134, 0.6553], ["O", 0.56, 0.3479, 0.7261], ["O", 0.0941, 0.2561, 0.8657], ["N", 0.3954, 0.4488, 0.6515], ["Sr", 0.4078, 0.7125, 0.7474], ["O", 0.9438, 0.4788, 0.9622], ["O", 0.0004, 0.3492, 0.7057], ["N", 0.6853, 0.4863, 0.5785], ["O", 0.8962, 0.6857, 0.7591], ["O", 0.6211, 0.9591, 0.759], ["O", 0.1842, 0.8892, 0.9622], ["Sr", 0.7986, 0.2906, 0.8272], ["O", 0.1155, 0.6083, 0.7224], ["O", 0.2317, 0.7293, 0.7798], ["O", 0.8296, 0.9476, 0.629], ["O", 0.8132, 0.3381, 0.7569], ["O", 0.9112, 0.7106, 0.6851], ["O", 0.283, 0.3015, 0.9054], ["O", 0.7708, 0.8094, 0.8744], ["Sr", 0.1474, 0.8297, 0.7477], ["O", 0.3226, 0.5011, 0.8707], ["Sr", 0.5328, 0.3585, 0.6796], ["Sr", 0.6962, 0.3809, 0.9437], ["Sr", 0.8804, 0.7865, 0.6052], ["Sr", 0.6831, 0.4581, 0.7686], ["O", 0.6192, 0.1002, 0.6941], ["Sr", 0.9143, 0.7369, 0.8085], ["Sr", 0.3318, 0.3136, 0.7546], ["O", 0.6889, 0.7381, 0.8036], ["Si", 0.3016, 0.4988, 0.6677], ["O", 0.0341, 0.9931, 0.8057], ["Sr", 0.4502, 0.2624, 0.8821], ["O", 0.6102, 0.203, 0.9089], ["O", 0.6482, 0.8707, 0.7054], ["Sr", 0.2516, 0.3943, 0.8254], ["Si", 0.5332, 0.6057, 0.7933], ["N", 0.2986, 0.5464, 0.6983], ["Si", 0.5377, 0.918, 0.6957], ["N", 0.0077, 0.6604, 0.6379], ["N", 0.7716, 0.6976, 0.9214], ["O", 0.1517, 0.554, 0.8192], ["Si", 0.0649, 0.6549, 0.6077], ["O", 0.6305, 0.7561, 0.5888], ["O", 0.7259, 0.0715, 0.8513], ["Si", 0.9241, 0.0863, 0.6097], ["Si", 0.8142, 0.9883, 0.9513], ["Si", 0.1987, 0.3668, 0.8886], ["N", 0.1424, 0.8128, 0.5933], ["Si", 0.0108, 0.1045, 0.7878], ["Sr", 0.5473, 0.6706, 0.8536], ["Sr", 0.0102, 0.3074, 0.949], ["O", 0.9602, 0.0441, 0.7579], ["O", 0.1829, 0.5164, 0.6514], ["N", 0.8248, 0.1322, 0.5917], ["O", 0.4005, 0.8742, 0.7141], ["N", 0.5199, 0.2251, 0.8331], ["Si", 0.5616, 0.0791, 0.6616], ["Sr", 0.5218, 0.1142, 0.7419], ["Sr", 0.7488, 0.3035, 0.605], ["O", 0.0121, 0.0304, 0.5901], ["O", 0.1556, 0.2539, 0.7876], ["Sr", 0.0499, 0.4647, 0.7758], ["O", 0.0286, 0.2081, 0.63], ["Sr", 0.1758, 0.0846, 0.9369], ["N", 0.585, 0.5239, 0.9627], ["Sr", 0.7677, 0.8261, 0.67], ["O", 0.8927, 0.1312, 0.8025], ["Sr", 0.2946, 0.0331, 0.8099], ["O", 0.7461, 0.6308, 0.6437], ["N", 0.5097, 0.1715, 0.9749], ["O", 0.2164, 0.3166, 0.9642], ["O", 0.9716, 0.0254, 0.9636], ["O", 0.1925, 0.4377, 0.7447], ["N", 0.7725, 0.1088, 0.963], ["Sr", 0.9312, 0.026, 0.8484], ["Sr", 0.1364, 0.5846, 0.8668], ["Sr", 0.8447, 0.2235, 0.8901], ["N", 0.3633, 0.8432, 0.8288], ["Sr", 0.9333, 0.317, 0.6607], ["O", 0.6981, 0.156, 0.6431], ["Si", 0.1121, 0.8806, 0.8809], ["O", 0.329, 0.6811, 0.9602], ["N", 0.3327, 0.3305, 0.5782], ["Sr", 0.8299, 0.5977, 0.8749], ["Sr", 0.1296, 0.6759, 0.9387], ["O", 0.0122, 0.9266, 0.8991], ["N", 0.1211, 0.4309, 0.9086], ["Sr", 0.5396, 0.0164, 0.9404], ["O", 0.5011, 0.0607, 0.5908], ["Si", 0.2935, 0.7038, 0.8086], ["Sr", 0.7636, 0.8134, 0.7506], ["Sr", 0.1936, 0.4103, 0.6104], ["Sr", 0.5995, 0.9307, 0.6131], ["N", 0.493, 0.8983, 0.6625], ["Si", 0.1494, 0.4784, 0.7169], ["N", 0.413, 0.6506, 0.8012], ["O", 0.751, 0.4825, 0.8164], ["Sr", 0.3066, 0.0605, 0.6116], ["O", 0.7977, 0.4475, 0.6689], ["N", 0.6963, 0.8226, 0.9636], ["O", 0.3138, 0.0684, 0.7626], ["N", 0.4931, 0.4445, 0.8053], ["N", 0.0236, 0.5037, 0.5927], ["O", 0.8895, 0.4253, 0.8656], ["Si", 0.6911, 0.6815, 0.95], ["Sr", 0.5504, 0.5325, 0.6127], ["Sr", 0.2227, 0.7315, 0.6761], ["Sr", 0.3625, 0.5079, 0.9375], ["Sr", 0.8351, 0.1505, 0.7389], ["O", 0.2708, 0.0106, 0.8827], ["O", 0.0939, 0.7392, 0.8947]]}, "structure_after_r2scan": {"lattice_angstrom": [[9.567, 5.524, 0.0], [-9.567, 5.524, 0.0], [0.0, 0.0, 50.806]], "sites_fractional": [["Ga", 0.0107, 0.4977, 0.5545], ["Ga", 0.1599, 0.8304, 0.555], ["Ga", 0.9951, 0.9994, 0.5528], ["Ga", 0.1866, 0.3315, 0.5521], ["Ga", 0.3369, 0.6732, 0.5448], ["Ga", 0.3324, 0.186, 0.5516], ["Ga", 0.4958, 0.4819, 0.5534], ["Ga", 0.6608, 0.818, 0.5541], ["Ga", 0.5002, 0.0185, 0.5549], ["Ga", 0.6733, 0.3529, 0.5506], ["Ga", 0.811, 0.6343, 0.5518], ["Ga", 0.8348, 0.1589, 0.5555], ["N", 0.1682, 0.6703, 0.5396], ["N", 0.326, 0.0049, 0.5421], ["N", 0.1579, 0.1573, 0.5379], ["N", 0.3387, 0.5076, 0.5384], ["N", 0.504, 0.8452, 0.5419], ["N", 0.5016, 0.3285, 0.5364], ["N", 0.6575, 0.6561, 0.5386], ["N", 0.8255, 0.9901, 0.5404], ["N", 0.6736, 0.1767, 0.5417], ["N", 0.8513, 0.4981, 0.5371], ["N", 0.9867, 0.8236, 0.5426], ["N", 0.0097, 0.3288, 0.5421], ["Ga", 0.1637, 0.6666, 0.5008], ["Ga", 0.332, 0.001, 0.5026], ["Ga", 0.1652, 0.165, 0.5003], ["Ga", 0.3342, 0.4993, 0.5002], ["Ga", 0.5038, 0.8379, 0.5014], ["Ga", 0.5003, 0.3329, 0.4996], ["Ga", 0.6655, 0.6655, 0.5011], ["Ga", 0.8326, 0.9991, 0.502], ["Ga", 0.6687, 0.1691, 0.5025], ["Ga", 0.8358, 0.5, 0.5001], ["Ga", 0.9973, 0.8318, 0.5027], ["Ga", 0.001, 0.3326, 0.5028], ["N", 0.0, 0.5, 0.4885], ["N", 0.1667, 0.8333, 0.4885], ["N", 0.0, 0.0, 0.4885], ["N", 0.1667, 0.3333, 0.4885], ["N", 0.3333, 0.6667, 0.4885], ["N", 0.3333, 0.1667, 0.4885], ["N", 0.5, 0.5, 0.4885], ["N", 0.6667, 0.8333, 0.4885], ["N", 0.5, 0.0, 0.4885], ["N", 0.6667, 0.3333, 0.4885], ["N", 0.8333, 0.6667, 0.4885], ["N", 0.8333, 0.1667, 0.4885], ["Ga", 0.0, 0.5, 0.45], ["Ga", 0.1667, 0.8333, 0.45], ["Ga", 0.0, 0.0, 0.45], ["Ga", 0.1667, 0.3333, 0.45], ["Ga", 0.3333, 0.6667, 0.45], ["Ga", 0.3333, 0.1667, 0.45], ["Ga", 0.5, 0.5, 0.45], ["Ga", 0.6667, 0.8333, 0.45], ["Ga", 0.5, 0.0, 0.45], ["Ga", 0.6667, 0.3333, 0.45], ["Ga", 0.8333, 0.6667, 0.45], ["Ga", 0.8333, 0.1667, 0.45], ["N", 0.1667, 0.6667, 0.4374], ["N", 0.3333, 1.0, 0.4374], ["N", 0.1667, 0.1667, 0.4374], ["N", 0.3333, 0.5, 0.4374], ["N", 0.5, 0.8333, 0.4374], ["N", 0.5, 0.3333, 0.4374], ["N", 0.6667, 0.6667, 0.4374], ["N", 0.8333, 1.0, 0.4374], ["N", 0.6667, 0.1667, 0.4374], ["N", 0.8333, 0.5, 0.4374], ["N", 0.0, 0.8333, 0.4374], ["N", 1.0, 0.3333, 0.4374], ["Ga", 0.1667, 0.6667, 0.3989], ["Ga", 0.3333, 1.0, 0.3989], ["Ga", 0.1667, 0.1667, 0.3989], ["Ga", 0.3333, 0.5, 0.3989], ["Ga", 0.5, 0.8333, 0.3989], ["Ga", 0.5, 0.3333, 0.3989], ["Ga", 0.6667, 0.6667, 0.3989], ["Ga", 0.8333, 1.0, 0.3989], ["Ga", 0.6667, 0.1667, 0.3989], ["Ga", 0.8333, 0.5, 0.3989], ["Ga", 0.0, 0.8333, 0.3989], ["Ga", 1.0, 0.3333, 0.3989], ["N", 0.0, 0.5, 0.3863], ["N", 0.1667, 0.8333, 0.3863], ["N", 0.0, 0.0, 0.3863], ["N", 0.1667, 0.3333, 0.3863], ["N", 0.3333, 0.6667, 0.3863], ["N", 0.3333, 0.1667, 0.3863], ["N", 0.5, 0.5, 0.3863], ["N", 0.6667, 0.8333, 0.3863], ["N", 0.5, 0.0, 0.3863], ["N", 0.6667, 0.3333, 0.3863], ["N", 0.8333, 0.6667, 0.3863], ["N", 0.8333, 0.1667, 0.3863], ["Ga", 0.0, 0.5, 0.3478], ["Ga", 0.1667, 0.8333, 0.3478], ["Ga", 0.0, 0.0, 0.3478], ["Ga", 0.1667, 0.3333, 0.3478], ["Ga", 0.3333, 0.6667, 0.3478], ["Ga", 0.3333, 0.1667, 0.3478], ["Ga", 0.5, 0.5, 0.3478], ["Ga", 0.6667, 0.8333, 0.3478], ["Ga", 0.5, 0.0, 0.3478], ["Ga", 0.6667, 0.3333, 0.3478], ["Ga", 0.8333, 0.6667, 0.3478], ["Ga", 0.8333, 0.1667, 0.3478], ["N", 0.1667, 0.6667, 0.3352], ["N", 0.3333, 1.0, 0.3352], ["N", 0.1667, 0.1667, 0.3352], ["N", 0.3333, 0.5, 0.3352], ["N", 0.5, 0.8333, 0.3352], ["N", 0.5, 0.3333, 0.3352], ["N", 0.6667, 0.6667, 0.3352], ["N", 0.8333, 1.0, 0.3352], ["N", 0.6667, 0.1667, 0.3352], ["N", 0.8333, 0.5, 0.3352], ["N", 0.0, 0.8333, 0.3352], ["N", 1.0, 0.3333, 0.3352], ["H", 0.3333, 1.0, 0.3151], ["H", 0.1667, 0.1667, 0.3151], ["H", 0.3333, 0.5, 0.3151], ["H", 0.5, 0.8333, 0.3151], ["H", 0.6667, 0.6667, 0.3151], ["H", 0.6667, 0.1667, 0.3151], ["H", 0.8333, 0.5, 0.3151], ["H", 0.0, 0.8333, 0.3151], ["H", 1.0, 0.3333, 0.3151], ["Ga", 0.9904, 0.4961, 0.9979], ["Ga", 0.1692, 0.843, 0.9975], ["Ga", 0.9974, 0.0033, 0.9996], ["Ga", 0.1809, 0.3317, 0.9986], ["Ga", 0.3313, 0.6713, 0.9962], ["Ga", 0.3538, 0.1665, 0.9991], ["Ga", 0.5095, 0.5056, 0.9981], ["Ga", 0.6661, 0.8354, 0.0005], ["Ga", 0.5031, 0.02, 0.0009], ["Ga", 0.645, 0.3128, 0.0022], ["Ga", 0.8287, 0.6646, 0.0067], ["Ga", 0.8242, 0.1579, 0.9992], ["N", 0.1598, 0.6667, 0.0101], ["N", 0.3298, 0.9958, 0.0145], ["N", 0.1745, 0.1615, 0.0112], ["N", 0.3404, 0.5076, 0.0107], ["N", 0.4985, 0.841, 0.0103], ["N", 0.4969, 0.341, 0.0145], ["N", 0.6654, 0.6703, 0.0143], ["N", 0.8331, 0.9991, 0.0139], ["N", 0.6733, 0.1685, 0.0159], ["N", 0.8218, 0.4916, 0.0119], ["N", 0.9976, 0.834, 0.0116], ["N", 0.0033, 0.331, 0.0095], ["Ga", 0.1664, 0.6672, 0.0494], ["Ga", 0.3327, 0.9996, 0.0518], ["Ga", 0.1687, 0.1662, 0.0501], ["Ga", 0.3347, 0.5016, 0.0497], ["Ga", 0.4989, 0.8344, 0.0499], ["Ga", 0.4987, 0.3345, 0.0518], ["Ga", 0.6643, 0.6667, 0.0522], ["Ga", 0.8332, 0.0002, 0.0514], ["Ga", 0.6678, 0.1662, 0.0527], ["Ga", 0.8321, 0.4968, 0.0514], ["Ga", 0.0023, 0.8359, 0.0511], ["Ga", 0.0006, 0.3324, 0.0494], ["N", 0.0, 0.5, 0.0637], ["N", 0.1667, 0.8333, 0.0637], ["N", 0.0, 0.0, 0.0637], ["N", 0.1667, 0.3333, 0.0637], ["N", 0.3333, 0.6667, 0.0637], ["N", 0.3333, 0.1667, 0.0637], ["N", 0.5, 0.5, 0.0637], ["N", 0.6667, 0.8333, 0.0637], ["N", 0.5, 0.0, 0.0637], ["N", 0.6667, 0.3333, 0.0637], ["N", 0.8333, 0.6667, 0.0637], ["N", 0.8333, 0.1667, 0.0637], ["Ga", 0.0, 0.5, 0.1022], ["Ga", 0.1667, 0.8333, 0.1022], ["Ga", 0.0, 0.0, 0.1022], ["Ga", 0.1667, 0.3333, 0.1022], ["Ga", 0.3333, 0.6667, 0.1022], ["Ga", 0.3333, 0.1667, 0.1022], ["Ga", 0.5, 0.5, 0.1022], ["Ga", 0.6667, 0.8333, 0.1022], ["Ga", 0.5, 0.0, 0.1022], ["Ga", 0.6667, 0.3333, 0.1022], ["Ga", 0.8333, 0.6667, 0.1022], ["Ga", 0.8333, 0.1667, 0.1022], ["N", 0.1667, 0.6667, 0.1148], ["N", 0.3333, 1.0, 0.1148], ["N", 0.1667, 0.1667, 0.1148], ["N", 0.3333, 0.5, 0.1148], ["N", 0.5, 0.8333, 0.1148], ["N", 0.5, 0.3333, 0.1148], ["N", 0.6667, 0.6667, 0.1148], ["N", 0.8333, 1.0, 0.1148], ["N", 0.6667, 0.1667, 0.1148], ["N", 0.8333, 0.5, 0.1148], ["N", 0.0, 0.8333, 0.1148], ["N", 1.0, 0.3333, 0.1148], ["Ga", 0.1667, 0.6667, 0.1534], ["Ga", 0.3333, 1.0, 0.1534], ["Ga", 0.1667, 0.1667, 0.1534], ["Ga", 0.3333, 0.5, 0.1534], ["Ga", 0.5, 0.8333, 0.1534], ["Ga", 0.5, 0.3333, 0.1534], ["Ga", 0.6667, 0.6667, 0.1534], ["Ga", 0.8333, 1.0, 0.1534], ["Ga", 0.6667, 0.1667, 0.1534], ["Ga", 0.8333, 0.5, 0.1534], ["Ga", 0.0, 0.8333, 0.1534], ["Ga", 1.0, 0.3333, 0.1534], ["N", 0.0, 0.5, 0.166], ["N", 0.1667, 0.8333, 0.166], ["N", 0.0, 0.0, 0.166], ["N", 0.1667, 0.3333, 0.166], ["N", 0.3333, 0.6667, 0.166], ["N", 0.3333, 0.1667, 0.166], ["N", 0.5, 0.5, 0.166], ["N", 0.6667, 0.8333, 0.166], ["N", 0.5, 0.0, 0.166], ["N", 0.6667, 0.3333, 0.166], ["N", 0.8333, 0.6667, 0.166], ["N", 0.8333, 0.1667, 0.166], ["Ga", 0.0, 0.5, 0.2045], ["Ga", 0.1667, 0.8333, 0.2045], ["Ga", 0.0, 0.0, 0.2045], ["Ga", 0.1667, 0.3333, 0.2045], ["Ga", 0.3333, 0.6667, 0.2045], ["Ga", 0.3333, 0.1667, 0.2045], ["Ga", 0.5, 0.5, 0.2045], ["Ga", 0.6667, 0.8333, 0.2045], ["Ga", 0.5, 0.0, 0.2045], ["Ga", 0.6667, 0.3333, 0.2045], ["Ga", 0.8333, 0.6667, 0.2045], ["Ga", 0.8333, 0.1667, 0.2045], ["N", 0.1667, 0.6667, 0.2171], ["N", 0.3333, 1.0, 0.2171], ["N", 0.1667, 0.1667, 0.2171], ["N", 0.3333, 0.5, 0.2171], ["N", 0.5, 0.8333, 0.2171], ["N", 0.5, 0.3333, 0.2171], ["N", 0.6667, 0.6667, 0.2171], ["N", 0.8333, 1.0, 0.2171], ["N", 0.6667, 0.1667, 0.2171], ["N", 0.8333, 0.5, 0.2171], ["N", 0.0, 0.8333, 0.2171], ["N", 1.0, 0.3333, 0.2171], ["H", 0.3333, 1.0, 0.2372], ["H", 0.1667, 0.1667, 0.2372], ["H", 0.3333, 0.5, 0.2372], ["H", 0.5, 0.8333, 0.2372], ["H", 0.6667, 0.6667, 0.2372], ["H", 0.6667, 0.1667, 0.2372], ["H", 0.8333, 0.5, 0.2372], ["H", 0.0, 0.8333, 0.2372], ["H", 1.0, 0.3333, 0.2372], ["Sr", 0.8524, 0.4985, 0.7176], ["Sr", 0.5003, 0.0363, 0.8592], ["Si", 0.8316, 0.8613, 0.9036], ["O", 0.04, 0.8431, 0.8536], ["O", 0.5964, 0.4877, 0.8594], ["Si", 0.8692, 0.6088, 0.6583], ["Sr", 0.6257, 0.9472, 0.8034], ["O", 0.558, 0.6091, 0.7613], ["Si", 0.5859, 0.4192, 0.8293], ["N", 0.8144, 0.9917, 0.9179], ["O", 0.4657, 0.178, 0.6502], ["O", 0.5922, 0.3746, 0.7237], ["O", 0.0863, 0.2524, 0.8627], ["N", 0.3959, 0.4707, 0.6518], ["Sr", 0.4302, 0.7348, 0.7439], ["O", 0.9441, 0.4825, 0.9621], ["O", 0.9769, 0.3315, 0.7087], ["N", 0.6933, 0.4885, 0.5796], ["O", 0.9118, 0.6734, 0.7602], ["O", 0.6519, 0.9627, 0.7563], ["O", 0.1832, 0.8916, 0.9626], ["Sr", 0.797, 0.3093, 0.8224], ["O", 0.1169, 0.5954, 0.7219], ["O", 0.2515, 0.7746, 0.7767], ["O", 0.8283, 0.9505, 0.6306], ["O", 0.7985, 0.3352, 0.7642], ["O", 0.9266, 0.709, 0.6848], ["O", 0.2772, 0.3052, 0.9028], ["O", 0.7707, 0.8205, 0.8737], ["Sr", 0.1706, 0.8767, 0.7448], ["O", 0.3113, 0.4996, 0.8661], ["Sr", 0.542, 0.3847, 0.6781], ["Sr", 0.6993, 0.3914, 0.9432], ["Sr", 0.8761, 0.7867, 0.6064], ["Sr", 0.6715, 0.4616, 0.7701], ["O", 0.5923, 0.101, 0.6905], ["Sr", 0.9579, 0.7272, 0.8108], ["Sr", 0.3237, 0.3173, 0.748], ["O", 0.687, 0.7576, 0.8043], ["Si", 0.291, 0.4867, 0.6723], ["O", 0.0391, 0.9602, 0.8003], ["Sr", 0.4492, 0.2681, 0.8819], ["O", 0.6227, 0.2204, 0.9076], ["O", 0.5949, 0.85, 0.6967], ["Sr", 0.235, 0.4062, 0.8194], ["Si", 0.533, 0.6231, 0.7933], ["N", 0.2821, 0.4816, 0.7049], ["Si", 0.4995, 0.919, 0.6903], ["N", 0.0002, 0.6637, 0.6359], ["N", 0.7617, 0.6999, 0.9205], ["O", 0.1461, 0.5904, 0.8149], ["Si", 0.0613, 0.6565, 0.6063], ["O", 0.631, 0.7559, 0.5891], ["O", 0.7337, 0.0877, 0.8455], ["Si", 0.9219, 0.0871, 0.6104], ["Si", 0.8139, 0.9905, 0.9513], ["Si", 0.1925, 0.3673, 0.8851], ["N", 0.1369, 0.8137, 0.5921], ["Si", 0.0525, 0.0951, 0.7845], ["Sr", 0.5454, 0.6698, 0.8519], ["Sr", 0.0049, 0.3099, 0.9466], ["O", 0.0211, 0.0544, 0.753], ["O", 0.1665, 0.5055, 0.6587], ["N", 0.8225, 0.1318, 0.592], ["O", 0.3738, 0.876, 0.7117], ["N", 0.5274, 0.2445, 0.8327], ["Si", 0.5449, 0.0933, 0.6582], ["Sr", 0.5584, 0.1406, 0.7385], ["Sr", 0.7566, 0.3099, 0.606], ["O", 0.0073, 0.0287, 0.5907], ["O", 0.2086, 0.2239, 0.7901], ["Sr", 0.0411, 0.5341, 0.7709], ["O", 0.0263, 0.2102, 0.6304], ["Sr", 0.174, 0.0855, 0.9361], ["N", 0.5788, 0.5255, 0.9622], ["Sr", 0.7653, 0.826, 0.6722], ["O", 0.9337, 0.1294, 0.7962], ["Sr", 0.3199, 0.0724, 0.8047], ["O", 0.7398, 0.6283, 0.6463], ["N", 0.5107, 0.1737, 0.9743], ["O", 0.2088, 0.3169, 0.9632], ["O", 0.97, 0.0229, 0.9634], ["O", 0.1407, 0.4048, 0.7505], ["N", 0.7744, 0.1121, 0.9632], ["Sr", 0.9295, 0.0209, 0.8437], ["Sr", 0.1437, 0.5999, 0.8648], ["Sr", 0.8573, 0.2394, 0.885], ["N", 0.3757, 0.867, 0.8264], ["Sr", 0.9166, 0.2942, 0.664], ["O", 0.6898, 0.1509, 0.6421], ["Si", 0.1124, 0.8845, 0.8826], ["O", 0.3226, 0.6718, 0.9602], ["N", 0.3331, 0.3363, 0.5787], ["Sr", 0.8323, 0.6054, 0.875], ["Sr", 0.1312, 0.6812, 0.9389], ["O", 0.0079, 0.9247, 0.9005], ["N", 0.1149, 0.4307, 0.9054], ["Sr", 0.5525, 0.0322, 0.9383], ["O", 0.4987, 0.0569, 0.5903], ["Si", 0.2999, 0.7319, 0.8052], ["Sr", 0.795, 0.827, 0.7596], ["Sr", 0.1966, 0.4188, 0.614], ["Sr", 0.5976, 0.9313, 0.6137], ["N", 0.4439, 0.9121, 0.6581], ["Si", 0.1305, 0.452, 0.7202], ["N", 0.4082, 0.6668, 0.7972], ["O", 0.7508, 0.5045, 0.8177], ["Sr", 0.3074, 0.0562, 0.6116], ["O", 0.8032, 0.4465, 0.668], ["N", 0.6948, 0.8251, 0.9637], ["O", 0.3516, 0.1051, 0.7574], ["N", 0.4941, 0.4733, 0.8096], ["N", 0.0291, 0.5059, 0.5925], ["O", 0.9003, 0.4421, 0.861], ["Si", 0.6829, 0.6834, 0.9492], ["Sr", 0.5478, 0.5273, 0.6127], ["Sr", 0.1855, 0.724, 0.6762], ["Sr", 0.3556, 0.5032, 0.9357], ["Sr", 0.8819, 0.1798, 0.7496], ["O", 0.2712, 0.0131, 0.886], ["O", 0.0934, 0.7402, 0.8952]]}, "definitions": "The barrier for holes is the channel's valence edge less the insulator's, and that for electrons is the insulator's conduction edge less the channel's. By our own rule, the glass's valence edge passes over one filled level for every 20 anions, which in oxides usually puts it 0.2 to 0.7 eV under the highest, and with nitrogen can put it further. Its conduction edge passes over up to as many empty levels that are spread over fewer than ten atoms.", "run_times": ["r²SCAN and HSE06 on the channel's crystal (4 atoms): 11 s on 16 vCPUs (Intel Xeon).", "melt, quench and vibrations of the glass with PET-MAD, 6 runs (113 atoms): 2,794 to 3,001 s each on 4 vCPUs (AMD EPYC).", "r²SCAN relaxation of the glass in the DFT code, 6 runs (113 atoms): 117 to 831 s each on 16 vCPUs (AMD EPYC, Intel Xeon).", "levels of the glass in the DFT code, once with HSE06 and twice with dielectric-dependent PBE0, 6 runs (113 atoms): 263 to 908 s each on 16 vCPUs (AMD EPYC, Intel Xeon).", "melt and quench of the insulator on the channel with PET-MAD, 10 runs (289 atoms): 838 to 3,584 s each on 16 vCPUs (AMD EPYC, Intel Xeon).", "r²SCAN relaxation of the stack in the DFT code, 10 runs (379 atoms): 391 to 1,205 s each on 16 vCPUs (AMD EPYC, Intel Xeon)."]}